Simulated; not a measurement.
{"formula": "K4Nb6O17", "space_group": "Pnma", "property": "the optical frequencies, with the atoms that move in each", "method": {"name": "lattice dynamics at Γ, starting from the crystal as relaxed in r²SCAN+rVV10", "program": "our DFT code", "run_in": "r²SCAN+rVV10", "as_run": ["Our DFT code calculated the vibrations at Γ from displacements in r²SCAN+rVV10, for the relaxed crystal."], "in_general": "The harmonic frequencies at the zone centre of the primitive cell are calculated in the ground state's own method and magnetic order, for a metal or an insulator. They leave out the longitudinal shift, anharmonicity and the rest of the zone, so they can't show that a crystal is stable. Against 15 or more crystals' measurements, r²SCAN's and HSE06's highest frequency was typically 2 or 3% off, more if soft. Our DFT code gives the force constants, or VASP the forces on displaced atoms, from which our own scripts take them. The scripts impose the crystal's symmetry and the acoustic sum rule, and find the modes."}, "notes": ["Our DFT code calculated the vibrations at Γ from displacements in r²SCAN+rVV10, for the relaxed crystal."], "caution": "Some of these results are doubtful; see the notes after them.", "structure": {"cell": {"a": 32.726, "b": 7.813, "c": 6.469}, "sites": [["K", "4c", 0.0203, 0.25, 0.2155], ["K", "4c", 0.0849, 0.25, 0.6649], ["K", "4c", 0.2172, 0.25, 0.3576], ["K", "4c", 0.2806, 0.25, 0.8538], ["Nb", "4c", 0.4051, 0.25, 0.3623], ["Nb", "4c", 0.4523, 0.25, 0.8191], ["Nb", "8d", 0.1259, 0.0068, 0.2397], ["Nb", "8d", 0.1756, 0.0022, 0.797], ["O", "4c", 0.005, 0.25, 0.6235], ["O", "4c", 0.1198, 0.25, 0.2154], ["O", "4c", 0.1703, 0.25, 0.7799], ["O", "4c", 0.3419, 0.25, 0.2867], ["O", "4c", 0.3806, 0.25, 0.7], ["O", "4c", 0.4298, 0.25, 0.1099], ["O", "4c", 0.4553, 0.25, 0.5148], ["O", "8d", 0.0675, 0.5116, 0.3111], ["O", "8d", 0.1086, 0.5118, 0.9144], ["O", "8d", 0.1489, 0.0041, 0.501], ["O", "8d", 0.18, 0.503, 0.0961], ["O", "8d", 0.2267, 0.5244, 0.7108]], "relaxed_in": "r²SCAN+rVV10", "starting_structure": "a measured one from the Crystallography Open Database"}, "values": {"lowest_optical_vibration_at_Γ_in_cm⁻¹": 17, "highest_vibration_at_Γ_without_the_longitudinal_shift_in_cm⁻¹": 924}, "notes_on_the_results": {"notes": ["Optical vibrations at Γ in cm⁻¹, each with the element that has the largest share of its kinetic energy: 17 (58% Nb), 21 (59% Nb), 22 (60% Nb), 24 (59% Nb), 31 (62% Nb), 31 (63% Nb), 42 (58% Nb), 45 (60% Nb), 61 (54% Nb), 71 (62% Nb), 71 (68% Nb), 71 (68% Nb), 72 (68% Nb), 73 (75% K), 73 (67% K), 74 (56% K), 77 (95% K), 77 (76% K), 78 (93% K), 82 (73% K), 82 (70% K), 83 (60% K), 84 (64% K), 85 (74% Nb), 85 (75% Nb), 86 (64% Nb), 86 (64% Nb), 90 (77% K), 90 (48% K), 91 (46% Nb), 93 (49% K), 95 (77% K), 97 (61% K), 98 (59% K), 99 (60% K), 99 (56% K), 100 (66% K), 100 (89% K), 101 (59% K), 101 (68% Nb), 102 (57% Nb), 103 (88% K), 103 (68% K), 104 (58% K), 104 (59% K), 106 (76% K), 107 (87% K), 107 (65% K), 108 (78% K), 110 (34% K), 111 (47% O), 113 (73% K), 114 (72% K), 114 (51% K), 115 (60% O), 115 (80% K), 116 (40% O), 116 (79% K), 117 (76% K), 118 (55% K), 118 (68% K), 118 (74% K), 119 (49% O), 124 (71% K), 124 (73% K), 124 (57% K), 126 (48% K), 128 (75% K), 128 (74% K), 134 (72% K), 137 (55% Nb), 137 (55% Nb), 138 (50% Nb), 138 (50% Nb), 143 (49% K), 143 (44% K), 144 (51% K), 144 (46% K), 148 (69% K), 149 (44% O), 149 (62% O), 150 (73% O), 151 (44% O), 154 (58% O), 154 (50% O), 160 (73% O), 161 (76% O), 161 (56% O), 162 (68% O), 163 (68% O), 164 (53% O), 165 (40% O), 165 (36% O), 171 (53% K), 172 (37% O), 173 (52% O), 175 (74% O), 175 (61% O), 176 (77% O), 176 (65% O), 178 (40% O), 186 (68% O), 186 (78% O), 187 (62% O), 190 (70% O), 191 (69% O), 192 (62% O), 193 (74% O), 193 (61% O), 194 (77% O), 194 (59% O), 195 (80% O), 195 (76% O), 200 (79% O), 204 (70% O), 206 (82% O), 206 (81% O), 209 (55% O), 209 (55% O), 213 (52% O), 214 (52% O), 215 (56% Nb), 216 (63% O), 216 (59% O), 217 (53% O), 218 (58% O), 219 (56% O), 220 (63% O), 221 (69% Nb), 222 (49% Nb), 222 (60% Nb), 222 (65% Nb), 222 (58% Nb), 223 (46% Nb), 225 (67% O), 225 (69% O), 228 (72% O), 230 (89% O), 230 (88% O), 234 (88% O), 234 (86% O), 243 (83% O), 244 (73% O), 247 (62% O), 247 (69% O), 248 (70% O), 248 (80% O), 249 (76% O), 249 (58% O), 251 (60% O), 254 (55% O), 258 (87% O), 259 (86% O), 268 (67% O), 269 (64% O), 269 (56% O), 269 (55% O), 269 (83% O), 269 (80% O), 269 (65% O), 269 (69% O), 270 (54% O), 270 (55% O), 271 (81% O), 271 (79% O), 278 (86% O), 278 (85% O), 278 (86% O), 278 (85% O), 288 (76% O), 288 (78% O), 289 (77% O), 289 (78% O), 295 (74% O), 296 (72% O), 296 (72% O), 297 (77% O), 304 (68% O), 305 (74% O), 305 (69% O), 306 (71% O), 312 (83% O), 313 (84% O), 313 (85% O), 314 (87% O), 317 (94% O), 318 (94% O), 318 (93% O), 319 (80% O), 319 (79% O), 319 (93% O), 320 (74% O), 320 (75% O), 335 (74% O), 336 (74% O), 336 (74% O), 336 (73% O), 348 (89% O), 348 (87% O), 348 (87% O), 349 (89% O), 369 (65% O), 369 (64% O), 374 (70% O), 375 (68% O), 376 (97% O), 377 (97% O), 378 (98% O), 379 (98% O), 384 (60% Nb), 384 (52% Nb), 385 (52% Nb), 385 (54% Nb), 397 (72% O), 400 (64% O), 400 (64% O), 401 (65% O), 403 (90% O), 403 (90% O), 404 (90% O), 404 (90% O), 428 (80% O), 428 (80% O), 429 (77% O), 429 (80% O), 452 (96% O), 452 (96% O), 454 (96% O), 454 (96% O), 458 (90% O), 459 (90% O), 459 (90% O), 460 (89% O), 467 (84% O), 472 (89% O), 472 (89% O), 473 (90% O), 505 (80% O), 505 (80% O), 508 (80% O), 509 (80% O), 513 (93% O), 513 (93% O), 513 (93% O), 513 (93% O), 529 (90% O), 534 (92% O), 534 (93% O), 534 (93% O), 535 (93% O), 535 (94% O), 535 (91% O), 539 (95% O), 541 (92% O), 542 (94% O), 546 (89% O), 546 (90% O), 555 (91% O), 556 (91% O), 558 (92% O), 559 (91% O), 567 (87% O), 567 (87% O), 567 (87% O), 568 (87% O), 570 (89% O), 577 (89% O), 578 (89% O), 578 (90% O), 579 (90% O), 584 (87% O), 584 (85% O), 585 (85% O), 592 (90% O), 592 (89% O), 598 (90% O), 598 (90% O), 613 (93% O), 613 (93% O), 613 (92% O), 614 (92% O), 643 (90% O), 644 (90% O), 644 (90% O), 645 (90% O), 649 (87% O), 650 (87% O), 651 (87% O), 651 (87% O), 700 (92% O), 731 (92% O), 731 (92% O), 734 (93% O), 776 (88% O), 776 (88% O), 801 (88% O), 801 (88% O), 818 (94% O), 835 (94% O), 835 (94% O), 836 (95% O), 862 (91% O), 877 (85% O), 877 (84% O), 885 (94% O), 885 (94% O), 885 (86% O), 885 (85% O), 888 (94% O), 888 (94% O), 895 (99% O), 896 (99% O), 896 (99% O), 896 (99% O), 908 (85% O), 910 (91% O), 911 (94% O), 914 (95% O), 914 (95% O), 919 (89% O), 924 (85% O). In a polar crystal these are the transverse frequencies.", "The lowest frequency is too near zero to tell whether the crystal would distort, since for such a vibration a real one under 20 cm⁻¹ can't be told from an imaginary one.", "Each element's frequency in cm⁻¹, if one of its atoms moved in every primitive cell, all in step, with the other atoms held, as a root mean square over sites and directions: K 126, Nb 309 and O 482. The root mean square of all the frequencies at Γ, with the three acoustic ones as zero, is 412 cm⁻¹."], "on_the_method": {"caveats": ["The lowest frequency is too near zero to tell whether the crystal would distort, since for such a vibration a real one under 20 cm⁻¹ can't be told from an imaginary one."]}}, "run_times": {"this_calculation": ["Our DFT code, r²SCAN+rVV10 finite-difference Γ-point phonons with their ground state (108 atoms, 12 k-points): 1.8 h on 16 vCPUs (AMD EPYC)."]}}